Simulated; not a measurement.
{"material": "Au on BP(001)", "family": "semiconductors under one contact", "design": {"semiconductor": "BP", "face": "(001)", "contact": "Au"}, "name": "Au on BP(001)", "semiconductor": "BP", "semiconductor_face": "(001)", "contact": "Au", "contact_structure": "fcc", "contact_space_group": "Fm-3m", "spin": "none, so any magnetic order is left out", "terminating_element": null, "segregated_element": null, "method": "Periodic cells of alternating semiconductor and contact, each with two interfaces and its own orientation of the contact, which takes the strain. The learned potential PET-MAD chose each cell's endings and arrangement. Our DFT code then relaxed all but the semiconductor's middle in r²SCAN (PAW, 480 eV). A barrier joins r²SCAN's Fermi level to the bulk's HSE06 band edges through the electrostatic potential in that middle, with spin–orbit coupling in the valence edge. It and the interface energy are means of the cell's two interfaces. The interface energy is against the bulk semiconductor and the strained contact, whose strain energy is the learned potential's, at the chemical potentials given, which are in the middle of any range that is left free, and against the pure element for any added atoms. That with no reservoir has each cell at the potentials that favour it least, of those that the two crystals allow. A relaxation has settled once its forces are under 0.12 eV/Å and the next step promises under 0.03 eV, or once they are under 0.35 eV/Å and two steps have gained under 0.03 eV.", "check_against_measurements": {"summary": "The calculated electron barriers were compared with 84 published values, for cleanly laid metals and a few silicides on 16 semiconductors, and their difference between two semiconductors under one contact was 0.42 eV off (root mean square), or 0.38 eV without two partly finished cases. Diamond, SiC, GaN and ZnO were then set aside, as their barriers had been 0.6 to 1.2 eV off in separate checks of changing the contact, and on the other eleven it was 0.30 eV off, against 0.58 eV for predicting none, with barriers that were 0.16 eV too low on average, and nearly 0.4 eV on ZnS, ZnTe and CdTe. The difference between two contacts on one III–V crystal was worse than predicting none, and so was that between two nitrides or other such compounds on Si or Ge. On Ge, counting a later comparison, six of the seven contacts that were calculated under 0.35 eV measure 0.49 to 0.60. The ordered alloys, InAs, GaSb, AlSb, AlP, BP, BAs, BeTe, CdSe, the polar faces of CdS, compound contacts on any of these but Si and Ge, hole barriers, interface energies and the effect of changing the face are unchecked.", "properties": {"electron barrier": {"bar": "missed, with an error in a change of 0.42 eV, against a bar of 0.40 and 1.50 for predicting no change, once two partly finished cases are counted", "least_change_taken_as_resolved": "0.45 eV"}}, "failed": {"a barrier's change between two contacts on one III–V crystal": "an error in a change of 0.22 eV, against a bar of 0.40 and 0.17 for predicting no change", "a barrier's change between two nitrides or other such compounds on Si or Ge": "an error in a change of 0.36 eV, against a bar of 0.40 and 0.26 for predicting no change"}}, "notes": ["with one cell, the barrier is that of the arrangement found, and another search could give a different one", "every interface is clean and at 0 K; the search lets the outer 3 to 4 Å of each crystal mix, which for a reactive metal can take up most or all of the contact, as that may be only 11 Å thick", "the search is short and can miss the lowest arrangement, and the barriers have no image lowering or band bending", "the k-mesh is shifted to leave out the zone's centre, so states at a band's very edge aren't sampled; a negative barrier means that the Fermi level lies in the band, and its size is rough", "VASP supplied the band edges' small steps from the k-mesh to the true extrema, and the spin–orbit shift"], "caution": "Some of these results are doubtful; see the notes after them.", "electron_barrier_eV": 1.03, "hole_barrier_eV": 0.92, "hse06_band_gap_eV": 1.95, "interface_energy_J_per_m2": 0.86, "interface_energy_with_no_reservoir_J_per_m2": 1.24, "values_are": "means over the cells", "cells_without_a_result": 0, "barrier_standard_error_eV": 0.14, "barrier_standard_error_is": "from the 0.14 eV by which such a contact's cells usually scatter", "chemical_potentials_against_the_elements_eV": {"B": -0.48, "P": -0.48, "Au": 0.0}, "cells": [{"contact_face": "(100)", "contact_strains_percent": [-1.7, -1.7], "area_angstrom2": 41.1, "formula": "Au33B36P40", "electron_barrier_eV": 1.03, "hole_barrier_eV": 0.92, "interface_energy_J_per_m2": 0.86, "k_mesh": [4, 4, 1], "largest_force_eV_per_angstrom": 0.051, "relaxation_settled": true, "thickest_mixed_layer_angstrom": 0.0, "contact_atoms": 33, "contact_atoms_over_3.6_angstrom_from_the_semiconductors": 25, "structure_from_the_learned_potential": {"lattice_angstrom": [[6.409, 0.0, 0.0], [0.0, 6.409, 0.0], [1.963, 2.548, 37.323]], "species": ["Au", "Au", "Au", "Au", "Au", "Au", "Au", "Au", "Au", "P", "P", "P", "P", "B", "B", "B", "B", "P", "P", "P", "P", "B", "B", "B", "B", "P", "P", "P", "P", "B", "B", "B", "B", "P", "P", "P", "P", "B", "B", "B", "B", "P", "P", "P", "P", "B", "B", "B", "B", "P", "P", "P", "P", "B", "B", "B", "B", "P", "P", "P", "P", "B", "B", "B", "B", "P", "P", "P", "P", "B", "B", "B", "B", "P", "P", "P", "P", "B", "B", "B", "B", "P", "P", "P", "P", "Au", "Au", "Au", "Au", "Au", "Au", "Au", "Au", "Au", "Au", "Au", "Au", "Au", "Au", "Au", "Au", "Au", "Au", "Au", "Au", "Au", "Au", "Au", "Au"], "cartesian_positions_angstrom": [[1.585, 4.801, -14.62], [2.888, 2.2, -14.359], [0.289, 0.988, -14.36], [4.184, 6.106, -14.217], [5.404, 3.488, -14.208], [1.867, 6.221, -12.35], [1.347, 3.401, -12.341], [4.813, 1.593, -12.088], [4.803, 4.806, -11.856], [4.81, 3.111, -10.226], [4.808, 0.088, -10.224], [1.62, 0.473, -10.155], [1.593, 2.733, -10.151], [3.203, 3.144, -9.096], [0.007, 0.063, -9.098], [6.408, 3.128, -9.078], [3.21, 0.078, -9.076], [0.02, 4.804, -8.018], [3.188, 4.81, -8.016], [3.236, 1.611, -7.87], [6.38, 1.595, -7.872], [4.809, 4.808, -6.863], [1.603, 4.808, -6.841], [1.603, 1.603, -6.781], [4.808, 1.603, -6.741], [1.604, -0.011, -5.674], [1.603, 3.217, -5.674], [4.805, -0.02, -5.668], [4.81, 3.225, -5.669], [3.206, 3.214, -4.535], [3.204, -0.01, -4.533], [6.412, 3.215, -4.534], [6.41, -0.009, -4.535], [3.205, 4.807, -3.399], [3.205, 1.602, -3.399], [6.409, 4.807, -3.399], [6.409, 1.602, -3.399], [4.807, 1.602, -2.266], [4.807, 4.807, -2.266], [1.602, 1.602, -2.266], [1.602, 4.807, -2.266], [4.807, 3.205, -1.133], [4.807, 0.0, -1.133], [1.602, 3.205, -1.133], [1.602, 0.0, -1.133], [0.0, 0.0, 0.0], [0.0, 3.205, 0.0], [3.205, 0.0, 0.0], [3.205, 3.205, 0.0], [0.0, 1.602, 1.133], [0.0, 4.807, 1.133], [3.205, 1.602, 1.133], [3.205, 4.807, 1.133], [1.602, 4.807, 2.266], [1.602, 1.602, 2.266], [4.807, 4.807, 2.266], [4.807, 1.602, 2.266], [1.602, 0.0, 3.399], [1.602, 3.205, 3.399], [4.807, 0.0, 3.399], [4.807, 3.205, 3.399], [3.197, 3.204, 4.535], [3.197, -0.002, 4.534], [0.008, 3.206, 4.534], [0.007, -0.0, 4.535], [3.196, 4.806, 5.672], [3.186, 1.599, 5.669], [0.006, 4.806, 5.672], [0.016, 1.604, 5.669], [4.806, 1.601, 6.746], [4.806, 4.807, 6.793], [1.601, 4.806, 6.824], [1.601, 1.602, 6.858], [4.798, 3.167, 7.886], [4.812, 0.035, 7.887], [1.601, 6.379, 7.998], [1.599, 3.232, 7.999], [3.258, -0.001, 9.074], [6.349, 3.205, 9.075], [3.247, 3.211, 9.1], [6.363, 6.401, 9.101], [5.942, 4.79, 10.161], [3.665, 4.822, 10.16], [3.216, 1.598, 10.214], [6.392, 1.604, 10.217], [4.803, 1.595, 11.934], [1.605, 1.601, 12.002], [0.246, 4.394, 12.349], [2.954, 5.212, 12.35], [6.129, 2.19, 14.239], [3.505, 0.985, 14.248], [2.21, 3.472, 14.384], [1.014, 6.112, 14.387], [4.812, 4.791, 14.434], [0.318, 4.152, 16.522], [4.176, 2.842, 16.482], [1.614, 1.588, 16.518], [5.462, 0.33, 16.48], [2.913, 5.432, 16.529], [4.831, 4.788, 18.647], [2.25, 3.504, 18.644], [6.098, 2.227, 18.642], [3.548, 0.944, 18.648], [0.981, 6.069, 18.641], [2.894, 5.414, 20.762], [0.342, 4.145, 20.822], [4.197, 2.876, 20.761], [1.579, 1.59, 20.784], [5.518, 0.29, 20.787]]}, "structure_relaxed_in_r2scan": {"lattice_angstrom": [[6.409, 0.0, 0.0], [0.0, 6.409, 0.0], [1.982, 2.563, 37.314]], "species": ["Au", "Au", "Au", "Au", "Au", "Au", "Au", "Au", "Au", "P", "P", "P", "P", "B", "B", "B", "B", "P", "P", "P", "P", "B", "B", "B", "B", "P", "P", "P", "P", "B", "B", "B", "B", "P", "P", "P", "P", "B", "B", "B", "B", "P", "P", "P", "P", "B", "B", "B", "B", "P", "P", "P", "P", "B", "B", "B", "B", "P", "P", "P", "P", "B", "B", "B", "B", "P", "P", "P", "P", "B", "B", "B", "B", "P", "P", "P", "P", "B", "B", "B", "B", "P", "P", "P", "P", "Au", "Au", "Au", "Au", "Au", "Au", "Au", "Au", "Au", "Au", "Au", "Au", "Au", "Au", "Au", "Au", "Au", "Au", "Au", "Au", "Au", "Au", "Au", "Au"], "cartesian_positions_angstrom": [[1.586, 4.802, -14.635], [2.864, 2.201, -14.393], [0.299, 0.987, -14.376], [4.18, 6.126, -14.206], [5.392, 3.475, -14.212], [1.825, 6.221, -12.359], [1.397, 3.395, -12.354], [4.825, 1.603, -12.105], [4.793, 4.806, -11.869], [4.809, 3.126, -10.23], [4.808, 0.08, -10.234], [1.622, 0.457, -10.155], [1.586, 2.75, -10.153], [3.206, 3.147, -9.099], [0.001, 0.057, -9.103], [6.398, 3.138, -9.08], [3.218, 0.069, -9.082], [0.017, 4.806, -8.01], [3.19, 4.809, -8.011], [3.241, 1.608, -7.881], [6.375, 1.596, -7.882], [4.808, 4.807, -6.86], [1.603, 4.807, -6.842], [1.603, 1.602, -6.79], [4.808, 1.602, -6.743], [1.603, -0.009, -5.678], [1.603, 3.214, -5.678], [4.806, -0.019, -5.669], [4.81, 3.223, -5.669], [3.204, 3.214, -4.537], [3.203, -0.01, -4.536], [6.412, 3.214, -4.536], [6.41, -0.009, -4.537], [3.205, 4.807, -3.399], [3.205, 1.602, -3.399], [6.409, 4.807, -3.399], [6.409, 1.602, -3.399], [4.807, 1.602, -2.266], [4.807, 4.807, -2.266], [1.602, 1.602, -2.266], [1.602, 4.807, -2.266], [4.807, 3.205, -1.133], [4.807, 0.0, -1.133], [1.602, 3.205, -1.133], [1.602, 0.0, -1.133], [0.0, 0.0, 0.0], [0.0, 3.205, 0.0], [3.205, 0.0, 0.0], [3.205, 3.205, 0.0], [0.0, 1.602, 1.133], [0.0, 4.807, 1.133], [3.205, 1.602, 1.133], [3.205, 4.807, 1.133], [1.602, 4.807, 2.266], [1.602, 1.602, 2.266], [4.807, 4.807, 2.266], [4.807, 1.602, 2.266], [1.602, 0.0, 3.399], [1.602, 3.205, 3.399], [4.807, 0.0, 3.399], [4.807, 3.205, 3.399], [3.198, 3.204, 4.538], [3.196, -0.002, 4.536], [0.007, 3.206, 4.536], [0.006, 0.0, 4.538], [3.199, 4.806, 5.678], [3.187, 1.599, 5.671], [0.004, 4.806, 5.678], [0.015, 1.605, 5.672], [4.804, 1.601, 6.754], [4.805, 4.806, 6.803], [1.601, 4.806, 6.826], [1.601, 1.601, 6.859], [4.796, 3.165, 7.9], [4.813, 0.036, 7.9], [1.603, 6.381, 7.998], [1.598, 3.23, 7.997], [3.254, 0.006, 9.081], [6.354, 3.196, 9.08], [3.239, 3.211, 9.11], [6.369, 6.398, 9.109], [5.964, 4.779, 10.176], [3.65, 4.83, 10.179], [3.202, 1.601, 10.223], [6.407, 1.598, 10.223], [4.806, 1.593, 11.94], [1.596, 1.61, 12.014], [0.272, 4.354, 12.356], [2.956, 5.275, 12.36], [6.142, 2.204, 14.236], [3.499, 0.97, 14.263], [2.233, 3.485, 14.364], [0.998, 6.082, 14.389], [4.818, 4.79, 14.436], [0.325, 4.136, 16.518], [4.173, 2.834, 16.455], [1.618, 1.582, 16.51], [5.479, 0.336, 16.463], [2.914, 5.439, 16.526], [4.831, 4.799, 18.633], [2.273, 3.504, 18.624], [6.109, 2.24, 18.628], [3.556, 0.946, 18.651], [0.974, 6.061, 18.624], [2.882, 5.437, 20.741], [0.352, 4.147, 20.827], [4.213, 2.879, 20.738], [1.584, 1.605, 20.771], [5.532, 0.294, 20.764]]}}], "notes_on_the_results": {"notes": ["in cell 1 the two interfaces together are rich in the semiconductor's anions, as the search could choose among a face's endings and add atoms; a real contact with fewer to draw on could have another barrier", "the search could add or remove atoms at the chemical potentials given, as if from a reservoir, and the interface energy includes what that gained; had the two crystals been their only source, with pure elements left over, the same cells would give 1.24 J/m², or less if those elements reacted in turn"]}, "run_times": ["structure search with the learned potential PET-MAD (109 atoms): 576 s on 16 vCPUs (AMD EPYC).", "r²SCAN relaxation in our DFT code (109 atoms): 61 s on 16 vCPUs (AMD EPYC).", "r²SCAN single point in our DFT code (109 atoms): 214 s on 16 vCPUs (Intel Xeon)."]}